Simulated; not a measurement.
{"formula": "Pd4BiAs", "space_group": "C2/c", "property": "band gap", "method": {"name": "HSE06, without phonons or spin–orbit coupling, but for the values that name the coupling", "program": "dft", "known_error": "In our tests HSE06 closed several narrow gaps, of up to 0.3 eV, and an optical one of 0.75 eV. A zero can also be false where the real crystal has a lower symmetry."}, "values": {"band_gap_eV": 0.0, "band_gap_with_spin_orbit_eV": 0.0}, "structure": {"cell": {"a": 16.472, "b": 5.751, "c": 4.613, "beta": 104.87}, "sites": [["Pd", "8f", 0.0993, 0.1446, 0.8422], ["Pd", "8f", 0.1733, 0.3624, 0.4101], ["Bi", "4e", 0, 0.2662, 0.25], ["As", "4c", 0.25, 0.25, 0]], "relaxed_in": "r²SCAN", "starting_structure": "a calculated one from the Alexandria database"}, "ground_state": {"method": "r²SCAN", "program": "dft", "energy_above_hull_meV_per_atom": 66, "band_gap_eV": 0.0, "band_gap_with_spin_orbit_eV": 0.0, "magnetic_order": "none"}, "notes_on_the_results": {"notes": ["When HSE06 is made self-consistent with spin–orbit coupling, there is still no gap."]}, "run_times": {"this_property": ["HSE06 single point with band energies (12 atoms, 75 k-points, bands at 14 k-points): 72 s on 16 vCPUs (Intel Xeon).", "r²SCAN+SOC single point with band energies (12 atoms, 135 k-points, with a search for the band edges over many further k-points): 46 s on 16 vCPUs (Intel Xeon).", "HSE06+SOC single point with band energies (12 atoms, 75 k-points, bands at 3 k-points): 5.8 min on 32 vCPUs (Intel Xeon).", "Together these used 3.6 vCPU-hours."]}}